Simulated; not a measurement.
{"formula": "SbAs3Te6", "space_group": "P2_1/m", "property": "electric field gradients and quadrupole couplings", "method": {"name": "r²SCAN+rVV10", "program": "dft", "known_error": "In our tests on 74 crystals, 83 quadrupole couplings of various elements lay typically 10% from the measured ones, and within 25% four times in five, though small ones can be far off."}, "notes": ["The gradients are for atoms at rest. Vzz is the tensor's principal value of largest size. A coupling is the size of eQVzz/h, for the isotope's tabulated quadrupole moment Q (Stone, IAEA, INDC(NDS)-0833, 2021). A site's number counts its element's sites in the structure's order.", "Spin–orbit coupling is left out, which can move the gradients at and beside Sb and Te. In our tests it moved some heavy elements' by next to nothing, and Bi's in Bi₂Se₃ by over half.", "The remaining notes are on the crystal's structure and ground state.", "The ground state's band edges weren't searched for again with spin–orbit coupling, so its gap with that may be too wide. The ground state's two gaps alone don't show whether spin–orbit coupling has inverted the bands.", "Without spin–orbit coupling, a narrow gap in r²SCAN+rVV10 of a compound of Sb, Te, Hg or Tl can be too wide as well as too narrow."], "caution": "Some of these results are doubtful; see the notes after them.", "values": {"sites": {"Sb": {"Vzz_1e21_V_per_m2": 8.15, "asymmetry": 0.86, "isotope": "121Sb", "quadrupole_coupling_size_MHz": 107, "highest_NQR_line_MHz": 28.9}, "As1": {"Vzz_1e21_V_per_m2": 3.5, "asymmetry": 0.98, "isotope": "75As", "quadrupole_coupling_size_MHz": 26.3, "highest_NQR_line_MHz": 15.1}, "As2": {"Vzz_1e21_V_per_m2": -7.72, "asymmetry": 0.13, "Vzz_axis": "at 16° to its shortest bond (to Te)", "isotope": "75As", "quadrupole_coupling_size_MHz": 58.1, "highest_NQR_line_MHz": 29.1}, "As3": {"Vzz_1e21_V_per_m2": -11.8, "asymmetry": 0.02, "Vzz_axis": "at 43° to its shortest bond (to Te)", "isotope": "75As", "quadrupole_coupling_size_MHz": 88.4, "highest_NQR_line_MHz": 44.2}, "Te1": {"Vzz_1e21_V_per_m2": -36.8, "asymmetry": 0.01}, "Te2": {"Vzz_1e21_V_per_m2": -37.6, "asymmetry": 0.67}, "Te3": {"Vzz_1e21_V_per_m2": -11.2, "asymmetry": 0.04}, "Te4": {"Vzz_1e21_V_per_m2": 5.6, "asymmetry": 0.3}, "Te5": {"Vzz_1e21_V_per_m2": 34.3, "asymmetry": 0.66}, "Te6": {"Vzz_1e21_V_per_m2": 37.3, "asymmetry": 0.09}}}, "structure": {"cell": {"a": 12.136, "b": 4.08, "c": 13.205, "beta": 106.78}, "sites": [["Sb", "2e", 0.1647, 0.25, 0.4679], ["As", "2e", 0.363, 0.25, 0.9466], ["As", "2e", 0.583, 0.25, 0.6301], ["As", "2e", 0.9167, 0.25, 0.1557], ["Te", "2e", -0.0016, 0.25, 0.6368], ["Te", "2e", 0.1361, 0.25, 0.9863], ["Te", "2e", 0.2552, 0.25, 0.2878], ["Te", "2e", 0.5699, 0.25, 0.8961], ["Te", "2e", 0.612, 0.25, 0.4407], ["Te", "2e", 0.7276, 0.25, 0.214]], "relaxed_in": "r²SCAN+rVV10", "starting_structure": "a calculated one from the Alexandria database"}, "ground_state": {"method": "r²SCAN+rVV10", "program": "dft", "energy_above_hull_meV_per_atom": 30, "magnetic_order": "none"}, "notes_on_the_results": {"notes": ["By Löwdin's projections, As1's p orbital along the axis of Vzz holds 0.96 electrons, and the two across it 1.01 each on average; As2's p orbital along the axis of Vzz holds 1.04 electrons, and the two across it 0.99 each on average; As3's p orbital along the axis of Vzz holds 1.15 electrons, and the two across it 0.97 each on average. These counts move charge from anions to cations, so they compare only between sites with like neighbours, and to about 0.03 electron. In our tests an imbalance of under 0.2 electron followed the gradient poorly.", "Where the asymmetry is near 1, Vzz's sign and axis say little."]}, "run_times": {"this_property": ["r²SCAN+rVV10 single point with electric field gradients (20 atoms, 60 k-points): 17 s on 16 vCPUs (AMD EPYC).", "r²SCAN+rVV10 single point (20 atoms, 60 k-points): 27 s on 16 vCPUs (AMD EPYC).", "Together these used 12 vCPU-minutes."]}}